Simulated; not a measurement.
{"formula": "AgRhO2", "space_group": "R-3m", "property": "vacancy", "of": {"defect": "O vacancy", "charge": 0}, "method": {"name": "r²SCAN supercell, relaxed in a fixed cell", "program": "dft", "known_error": "In 25 pure metals the vacancy's energy was 0.3 eV from the measured one on average and up to 1.1 eV off, and O's in twelve oxides 0.8 eV and up to 1.9; no alloy or metallic compound was checked, and of magnetic compounds only two oxides, whose O vacancies were 0.3 and 0.9 eV too high."}, "notes": ["It is in a supercell of 100 atoms that repeats every 10.8 Å.", "In the compound the chemical potential of O is at most its element's, and wherever it is lower, the vacancy costs less by as much.", "Only the neutral defect was calculated, though in a crystal with a gap a charged one may cost less.", "The remaining notes are on the crystal's structure and ground state.", "r²SCAN puts Cu's and Ag's filled d levels too high, so such a compound's gap is typically 0.8 to 1.5 eV too narrow, and can close."], "values": {"formation_energy_with_its_atom_put_in_its_element_eV": 2.75, "the_same_with_no_atom_moved_eV": 3.38, "element_as": "O₂ molecules", "change_of_net_moment_muB": 0.0}, "structure": {"cell": {"a": 3.075, "c": 18.684}, "sites": [["Ag", "3a", 0, 0, 0], ["Rh", "3b", 0, 0, 0.5], ["O", "6c", 0, 0, 0.1126]], "relaxed_in": "r²SCAN", "starting_structure": "a calculated one from the Materials Project"}, "ground_state": {"method": "r²SCAN", "program": "dft", "energy_above_hull_meV_per_atom": 0, "magnetic_order": "none"}, "notes_on_the_results": {"notes": ["Relaxing moves the nearest atoms: 3 Rh by 0.10 Å inwards; 1 Ag by 0.59 Å inwards. The distances that shorten by 0.4 Å or more, to under 3.6 Å, are 3 Ag–Rh from 3.58 to 2.99 Å.", "The crystal's gap in r²SCAN is 0.86 eV, and the vacancy leaves no level deep in it, and no free electrons or holes. Its filled levels lie in the valence band or near it, so any electrons that it frees lie that low, which doesn't rule out a deep donor.", "A learned potential (PET-OMat) gave DFT its first guess, and found no other low minimum by pushing the atoms around this vacancy. From the undistorted crystal, DFT reached the same energy."]}, "run_times": {"this_property": ["The learned potential PET-OMat, relaxations of a supercell with a vacancy (99 atoms, 1 defect position): 57 s on 16 vCPUs (AMD EPYC).", "r²SCAN relaxation in a fixed cell, 3 runs (3×3×3 k-mesh): from 73 s (99 atoms, 5 steps) to 2.2 min (100 atoms, 6 steps) on 16 vCPUs (AMD EPYC), summing to 5.0 min.", "r²SCAN single point, 6 runs (99 atoms): from 50 s (32 k-points) to 2.1 min (3×3×3 k-mesh, spin-polarised) on 16 vCPUs (AMD EPYC), summing to 9.4 min.", "r²SCAN single point (4 atoms, 675 k-points): 6 s on 4 vCPUs (AMD EPYC).", "Together these used 4.1 vCPU-hours.", "Its runs, timed or not, include those on the perfect crystal, but not any shared ones behind its element's energy."]}}